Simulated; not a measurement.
{"series": "Responses to fields and strains: Fluorite oxides with 2 N on anion sites and 1 anion vacancy, in a cell of 32 formula units, stress-free", "what_changes": "the host", "about": "These values are gathered from the members' own records, and the series may have further members that aren't given here. A pair of members is compared in the methods that have both. The methods disagree on it if two put it in opposite orders, each by more than any stated margin, and it's otherwise too close to tell if one is within that margin. Signs are counted likewise. A percentage is null where the mean size is within the margin. Agreement between methods doesn't show that they're right.", "quantities": [{"quantity": "the polar phase's mean static permittivity", "methods_and_checks": ["DFT, for one domain at 0 K, from structures that the learned potential PET-MAD proposed. Each functional has its own relaxations. Against measurements, the static permittivity of stress-free cells in r²SCAN+rVV10 had errors of −31 to +145% (8 values) in HfO2 and its alloys and −11 to +27% (6 values) in ZrO2 and its alloys."], "members": [{"member": "Hf0.5Zr0.5O2", "r²SCAN+rVV10": 22.7, "r²SCAN": 23.4, "PBEsol": 24.0, "LDA": 22.6, "HSE06": 22.4}, {"member": "HfO2", "r²SCAN+rVV10": 20.8, "r²SCAN": 21.4, "PBEsol": 22.1, "LDA": 21.0, "HSE06": 20.6}, {"member": "ZrO2", "r²SCAN+rVV10": 25.0, "r²SCAN": 25.7, "PBEsol": 26.3, "LDA": 24.6, "HSE06": 24.6}], "agreement": {"margin": 0.2, "all methods": {"on_each_member's_sign": {"agree": 3, "disagree": 0}, "on_each_pair's_order": {"agree": 3, "disagree": 0}}, "r²SCAN against r²SCAN+rVV10": {"on_each_member's_sign": {"agree": 3, "disagree": 0}, "on_each_pair's_order": {"agree": 3, "disagree": 0}, "mean_difference": 0.667, "mean_absolute_difference_as_percent_of_the_mean_size": 2.9, "mean_absolute_difference_in_changes_between_members_as_percent_of_their_mean_size": 2.4}, "PBEsol against r²SCAN+rVV10": {"on_each_member's_sign": {"agree": 3, "disagree": 0}, "on_each_pair's_order": {"agree": 3, "disagree": 0}, "mean_difference": 1.3, "mean_absolute_difference_as_percent_of_the_mean_size": 5.7, "mean_absolute_difference_in_changes_between_members_as_percent_of_their_mean_size": 0.0}, "LDA against r²SCAN+rVV10": {"on_each_member's_sign": {"agree": 3, "disagree": 0}, "on_each_pair's_order": {"agree": 3, "disagree": 0}, "mean_difference": -0.1, "mean_absolute_difference_as_percent_of_the_mean_size": 1.0, "mean_absolute_difference_in_changes_between_members_as_percent_of_their_mean_size": 14.3}, "HSE06 against r²SCAN+rVV10": {"on_each_member's_sign": {"agree": 3, "disagree": 0}, "on_each_pair's_order": {"agree": 3, "disagree": 0}, "mean_difference": -0.3, "mean_absolute_difference_as_percent_of_the_mean_size": 1.3, "mean_absolute_difference_in_changes_between_members_as_percent_of_their_mean_size": 4.8}}}, {"quantity": "the polar phase's e33, in C/m²", "methods_and_checks": ["DFT, for one domain at 0 K, from structures that the learned potential PET-MAD proposed. Each functional has its own relaxations. Signs are for an axis along the polarisation, as counted from the fluorite structure. This quantity wasn't checked against measurements in HfO2 or ZrO2."], "members": [{"member": "Hf0.5Zr0.5O2", "r²SCAN+rVV10": -1.16, "r²SCAN": -1.02, "PBEsol": -1.1, "LDA": -1.26, "HSE06": -1.0}, {"member": "HfO2", "r²SCAN+rVV10": -1.09, "r²SCAN": -0.98, "PBEsol": -1.05, "LDA": -1.17, "HSE06": -0.99}, {"member": "ZrO2", "r²SCAN+rVV10": -1.26, "r²SCAN": -1.09, "PBEsol": -1.19, "LDA": -1.39, "HSE06": -1.02}], "agreement": {"margin": 0.015, "all methods": {"on_each_member's_sign": {"agree": 3, "disagree": 0}, "on_each_pair's_order": {"agree": 2, "disagree": 0, "too_close_to_tell": 1}}, "r²SCAN against r²SCAN+rVV10": {"on_each_member's_sign": {"agree": 3, "disagree": 0}, "on_each_pair's_order": {"agree": 3, "disagree": 0}, "mean_difference": 0.14, "mean_absolute_difference_as_percent_of_the_mean_size": 12.0, "mean_absolute_difference_in_changes_between_members_as_percent_of_their_mean_size": 35.3}, "PBEsol against r²SCAN+rVV10": {"on_each_member's_sign": {"agree": 3, "disagree": 0}, "on_each_pair's_order": {"agree": 3, "disagree": 0}, "mean_difference": 0.0567, "mean_absolute_difference_as_percent_of_the_mean_size": 4.8, "mean_absolute_difference_in_changes_between_members_as_percent_of_their_mean_size": 17.6}, "LDA against r²SCAN+rVV10": {"on_each_member's_sign": {"agree": 3, "disagree": 0}, "on_each_pair's_order": {"agree": 3, "disagree": 0}, "mean_difference": -0.103, "mean_absolute_difference_as_percent_of_the_mean_size": 8.8, "mean_absolute_difference_in_changes_between_members_as_percent_of_their_mean_size": 29.4}, "HSE06 against r²SCAN+rVV10": {"on_each_member's_sign": {"agree": 3, "disagree": 0}, "on_each_pair's_order": {"agree": 2, "disagree": 0, "too_close_to_tell": 1}, "mean_difference": 0.167, "mean_absolute_difference_as_percent_of_the_mean_size": 14.2, "mean_absolute_difference_in_changes_between_members_as_percent_of_their_mean_size": 82.4}}}, {"quantity": "the polar phase's d33 with its plane clamped, in pm/V", "methods_and_checks": ["DFT, for one domain at 0 K, from structures that the learned potential PET-MAD proposed. Each functional has its own relaxations. Signs are for an axis along the polarisation, as counted from the fluorite structure. This quantity wasn't checked against measurements in HfO2 or ZrO2."], "members": [{"member": "Hf0.5Zr0.5O2", "r²SCAN+rVV10": -2.88, "r²SCAN": -2.52, "PBEsol": -2.85, "LDA": -3.13, "HSE06": -2.41}, {"member": "HfO2", "r²SCAN+rVV10": -2.62, "r²SCAN": -2.35, "PBEsol": -2.63, "LDA": -2.82, "HSE06": -2.34}, {"member": "ZrO2", "r²SCAN+rVV10": -3.25, "r²SCAN": -2.8, "PBEsol": -3.17, "LDA": -3.56, "HSE06": -2.51}], "agreement": {"margin": 0.05, "all methods": {"on_each_member's_sign": {"agree": 3, "disagree": 0}, "on_each_pair's_order": {"agree": 3, "disagree": 0}}, "r²SCAN against r²SCAN+rVV10": {"on_each_member's_sign": {"agree": 3, "disagree": 0}, "on_each_pair's_order": {"agree": 3, "disagree": 0}, "mean_difference": 0.36, "mean_absolute_difference_as_percent_of_the_mean_size": 12.3, "mean_absolute_difference_in_changes_between_members_as_percent_of_their_mean_size": 28.6}, "PBEsol against r²SCAN+rVV10": {"on_each_member's_sign": {"agree": 3, "disagree": 0}, "on_each_pair's_order": {"agree": 3, "disagree": 0}, "mean_difference": 0.0333, "mean_absolute_difference_as_percent_of_the_mean_size": 1.4, "mean_absolute_difference_in_changes_between_members_as_percent_of_their_mean_size": 14.3}, "LDA against r²SCAN+rVV10": {"on_each_member's_sign": {"agree": 3, "disagree": 0}, "on_each_pair's_order": {"agree": 3, "disagree": 0}, "mean_difference": -0.253, "mean_absolute_difference_as_percent_of_the_mean_size": 8.7, "mean_absolute_difference_in_changes_between_members_as_percent_of_their_mean_size": 17.5}, "HSE06 against r²SCAN+rVV10": {"on_each_member's_sign": {"agree": 3, "disagree": 0}, "on_each_pair's_order": {"agree": 3, "disagree": 0}, "mean_difference": 0.497, "mean_absolute_difference_as_percent_of_the_mean_size": 17.0, "mean_absolute_difference_in_changes_between_members_as_percent_of_their_mean_size": 73.0}}}, {"quantity": "the tetragonal phase's mean static permittivity", "methods_and_checks": ["DFT, for one domain at 0 K, from structures that the learned potential PET-MAD proposed. Each functional has its own relaxations. Against measurements, the static permittivity of stress-free cells in r²SCAN+rVV10 had errors of −31 to +145% (8 values) in HfO2 and its alloys and −11 to +27% (6 values) in ZrO2 and its alloys."], "members": [{"member": "Hf0.5Zr0.5O2", "r²SCAN+rVV10": 49.1, "r²SCAN": 65.9, "PBEsol": 51.6, "LDA": 41.3, "HSE06": 49.8}, {"member": "HfO2", "note": "In r²SCAN+rVV10, r²SCAN, PBEsol and HSE06 the tetragonal cell has distorted with the cell's own period, and only 57 to 75% of the Hf and Zr that could have eight bonds keep them. That can halve its permittivity. The other methods are in a less distorted form. The tetragonal phase's ions don't respond linearly to fields of ±1 MV/cm in r²SCAN+rVV10, so its linear values may hold only for much smaller ones. The tetragonal phase's atoms moved further after its cell was relaxed, which leaves a stress of 1.4 GPa in r²SCAN+rVV10 and 1.7 GPa in PBEsol.", "r²SCAN+rVV10": 49.0, "r²SCAN": 46.7, "PBEsol": 46.2, "LDA": 48.6, "HSE06": 41.6}, {"member": "ZrO2", "r²SCAN+rVV10": 44.2, "r²SCAN": 50.0, "PBEsol": 47.0, "LDA": 38.6, "HSE06": 46.5}], "agreement": {"margin": 0.4, "all methods": {"on_each_member's_sign": {"agree": 3, "disagree": 0}, "on_each_pair's_order": {"agree": 1, "disagree": 2}}, "r²SCAN against r²SCAN+rVV10": {"on_each_member's_sign": {"agree": 3, "disagree": 0}, "on_each_pair's_order": {"agree": 1, "disagree": 1, "too_close_to_tell": 1}, "mean_difference": 6.77, "mean_absolute_difference_as_percent_of_the_mean_size": 17.5, "mean_absolute_difference_in_changes_between_members_as_percent_of_their_mean_size": 389.8}, "PBEsol against r²SCAN+rVV10": {"on_each_member's_sign": {"agree": 3, "disagree": 0}, "on_each_pair's_order": {"agree": 1, "disagree": 1, "too_close_to_tell": 1}, "mean_difference": 0.833, "mean_absolute_difference_as_percent_of_the_mean_size": 5.7, "mean_absolute_difference_in_changes_between_members_as_percent_of_their_mean_size": 114.3}, "LDA against r²SCAN+rVV10": {"on_each_member's_sign": {"agree": 3, "disagree": 0}, "on_each_pair's_order": {"agree": 2, "disagree": 0, "too_close_to_tell": 1}, "mean_difference": -4.6, "mean_absolute_difference_as_percent_of_the_mean_size": 9.7, "mean_absolute_difference_in_changes_between_members_as_percent_of_their_mean_size": 151.0}, "HSE06 against r²SCAN+rVV10": {"on_each_member's_sign": {"agree": 3, "disagree": 0}, "on_each_pair's_order": {"agree": 1, "disagree": 1, "too_close_to_tell": 1}, "mean_difference": -1.47, "mean_absolute_difference_as_percent_of_the_mean_size": 7.3, "mean_absolute_difference_in_changes_between_members_as_percent_of_their_mean_size": 198.0}}}, {"quantity": "the monoclinic phase's mean static permittivity", "methods_and_checks": ["DFT, for one domain at 0 K, from structures that the learned potential PET-MAD proposed. Each functional has its own relaxations. Against measurements, the static permittivity of stress-free cells in r²SCAN+rVV10 had errors of −31 to +145% (8 values) in HfO2 and its alloys and −11 to +27% (6 values) in ZrO2 and its alloys."], "members": [{"member": "Hf0.5Zr0.5O2", "r²SCAN+rVV10": 18.4, "r²SCAN": 18.9, "PBEsol": 19.4, "LDA": 18.4, "HSE06": 18.1}, {"member": "HfO2", "r²SCAN+rVV10": 17.3, "r²SCAN": 17.7, "PBEsol": 18.2, "LDA": 17.4, "HSE06": 17.0}, {"member": "ZrO2", "r²SCAN+rVV10": 19.7, "r²SCAN": 20.2, "PBEsol": 20.7, "LDA": 19.5, "HSE06": 19.3}], "agreement": {"margin": 0.2, "all methods": {"on_each_member's_sign": {"agree": 3, "disagree": 0}, "on_each_pair's_order": {"agree": 3, "disagree": 0}}, "r²SCAN against r²SCAN+rVV10": {"on_each_member's_sign": {"agree": 3, "disagree": 0}, "on_each_pair's_order": {"agree": 3, "disagree": 0}, "mean_difference": 0.467, "mean_absolute_difference_as_percent_of_the_mean_size": 2.5, "mean_absolute_difference_in_changes_between_members_as_percent_of_their_mean_size": 4.2}, "PBEsol against r²SCAN+rVV10": {"on_each_member's_sign": {"agree": 3, "disagree": 0}, "on_each_pair's_order": {"agree": 3, "disagree": 0}, "mean_difference": 0.967, "mean_absolute_difference_as_percent_of_the_mean_size": 5.2, "mean_absolute_difference_in_changes_between_members_as_percent_of_their_mean_size": 4.2}, "LDA against r²SCAN+rVV10": {"on_each_member's_sign": {"agree": 3, "disagree": 0}, "on_each_pair's_order": {"agree": 3, "disagree": 0}, "mean_difference": -0.0333, "mean_absolute_difference_as_percent_of_the_mean_size": 0.5, "mean_absolute_difference_in_changes_between_members_as_percent_of_their_mean_size": 12.5}, "HSE06 against r²SCAN+rVV10": {"on_each_member's_sign": {"agree": 3, "disagree": 0}, "on_each_pair's_order": {"agree": 3, "disagree": 0}, "mean_difference": -0.333, "mean_absolute_difference_as_percent_of_the_mean_size": 1.8, "mean_absolute_difference_in_changes_between_members_as_percent_of_their_mean_size": 4.2}}}]}